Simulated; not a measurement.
{"formula": "C6H14O", "space_group": "C2/m", "property": "band gap", "method": {"name": "HSE06, without phonons or spin–orbit coupling, but for the values that name the coupling", "program": "dft", "known_error": "In our tests on crystals of molecules or rare-gas atoms, HSE06's gap was 2 to 4.6 eV narrower than our G₀W₀'s and 3.8 narrower than one measured band gap, though 0.3 above one edge of absorption."}, "values": {"band_gap_eV": 6.81, "gap_type": "direct", "valence_top_at": "Γ", "conduction_bottom_at": "Γ", "least_direct_gap_eV": 6.81, "band_gap_with_spin_orbit_eV": 6.81}, "structure": {"cell": {"a": 14.617, "b": 7.4, "c": 6.041, "beta": 101.94}, "sites": [["C", "4i", 0.0975, 0, 0.2558], ["C", "4i", 0.2029, 0, 0.3243], ["C", "4i", 0.3391, 0, 0.1487], ["C", "4i", 0.3516, 0, 0.9048], ["C", "8j", 0.1178, 0.3302, 0.7287], ["H", "4i", 0.0664, 0, 0.4053], ["H", "4i", 0.4256, 0, 0.8974], ["H", "8j", 0.0435, 0.3239, 0.7325], ["H", "8j", 0.073, 0.1192, 0.1545], ["H", "8j", 0.1229, 0.3312, 0.5508], ["H", "8j", 0.1519, 0.2091, 0.8105], ["H", "8j", 0.1813, 0.38, 0.1823], ["H", "8j", 0.2272, 0.1192, 0.4282], ["O", "4i", 0.2387, 0, 0.1237]], "relaxed_in": "r²SCAN+rVV10", "starting_structure": "a measured one from the Crystallography Open Database"}, "ground_state": {"method": "r²SCAN+rVV10", "program": "dft", "energy_above_hull_meV_per_atom": 78, "band_gap_eV": 5.62, "magnetic_order": "none"}, "notes_on_the_results": {"notes": ["Spin–orbit coupling doesn't change the gap in r²SCAN on this structure, and so is taken not to change HSE06's.", "The remaining notes are on the crystal's structure and ground state.", "Its volume ends 9% smaller than in the measured structure from which it began. The calculation leaves out thermal and zero-point expansion."]}, "run_times": {"this_property": ["HSE06 single point with band energies (42 atoms, 24 k-points, bands at 4 k-points): 13 s on 16 vCPUs (AMD EPYC).", "r²SCAN single point (42 atoms, 32 k-points): 12 s on 4 vCPUs (AMD EPYC).", "r²SCAN single point (42 atoms, 120 k-points): 7 s on 16 vCPUs (AMD EPYC).", "r²SCAN single point with band energies, 2 runs (42 atoms, 32 k-points): 6 s (bands at 10 k-points) and 10 s (bands at 78 k-points) on 16 vCPUs (AMD EPYC).", "r²SCAN+SOC single point with band energies (42 atoms, 32 k-points, with a search for the band edges over many further k-points): 17 s on 16 vCPUs (AMD EPYC).", "Together these used 15 vCPU-minutes.", "Of these, the runs added for a study of the band edges with spin–orbit coupling (methods run: r²SCAN, r²SCAN+SOC) used 11 vCPU-minutes.", "A calculation may also rest on runs that weren't added for it."]}}